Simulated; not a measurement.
{"formula": "TlCoVCl6", "space_group": "C2", "property": "orbital make-up of the electronic states", "method": {"name": "r²SCAN+U+rVV10 (U = 2.3 eV on Co and 1 eV on V), with Löwdin's projections of the states", "program": "our DFT code", "known_error": "In our tests on eleven compounds of Cr to Ni, VASP's U, which acts on other orbitals than our DFT code's, gave the d states 1 to 9 points more of the valence edge, in one made the lowest empty state another band's, and moved the d states' centre up by up to 0.4 eV and the anion's p down by up to 0.6 in the five where those were compared, while another choice of orbitals often changes a share by 10 to 60% of itself."}, "notes": ["Our DFT code projects the states on free atoms' orbitals, made orthogonal by Löwdin's method, and our own script averages over energy, so counts and shares are approximate.", "A shell's centre is the mean energy of the middle 80% of its filled states, over all its element's atoms, and its marks are the means around their 10% and 90% points. Its count includes its share of the bonds, so a formally empty shell has one too.", "Energies are from the valence-band top, and states are counted down to −12 eV, or −17 for Tl 6s, Tl 6p, V 3d and Cl 3p. A shell may have gaps between its marks, so its centre is a mean and needn't be a level. Weight in a distant band can pull a mark far out, and the centre too.", "The U lowers the filled states of the shell that it acts on and raises the empty ones, so these figures depend on its size.", "The shares of the highest filled and the lowest empty state are means over any states that are degenerate with them. Those within 0.3 eV can differ, since a flatter band nearby can outweigh that state.", "The rest of the states lies in shells that aren't named, such as most elements' outer s, or in no orbital, as between the atoms. Most metals' empty p shells aren't projected on, so their neighbours' counts and shares take in part of that weight.", "These states are calculated without spin–orbit coupling, which would split Tl 6p.", "The remaining notes are on the crystal's structure and ground state.", "In our tests on five chlorides and bromides, the gap in r²SCAN with a U was up to 1.5 eV too narrow.", "r²SCAN+U+rVV10 can choose the wrong magnetic order, or give one to a crystal that really has none.", "With a U, an order of the d orbitals can distort a crystal far more than it really does."], "caution": "The crystal's structure or ground state is in some doubt; see the notes after the results.", "values": {"filled_shells": {"Tl 6s": {"electrons_per_atom": 2.0, "centre_eV": -3.03, "lower_mark_eV": -5.1, "upper_mark_eV": -0.5}, "Tl 6p": {"electrons_per_atom": 0.7, "centre_eV": null, "lower_mark_eV": null, "upper_mark_eV": -1.4}, "Co 3d": {"electrons_per_atom": 7.2, "centre_eV": -3.25, "lower_mark_eV": -5.1, "upper_mark_eV": -0.9}, "V 3d": {"electrons_per_atom": 3.4, "centre_eV": -1.8, "lower_mark_eV": -5.0, "upper_mark_eV": -0.1}, "Cl 3p": {"electrons_per_atom": 5.5, "centre_eV": -2.5, "lower_mark_eV": -4.3, "upper_mark_eV": -1.0}}, "shares_within_0.3_eV_of_the_valence_band_top_percent": {"V 3d": 59, "Cl 3p": 33, "Tl 6s": 3, "Co 3d": 2, "Tl 6p": 1, "the rest": 1}, "shares_within_0.3_eV_of_the_conduction_band_bottom_percent": {"V 3d": 84, "Cl 3p": 13, "Tl 6p": 1, "Co 3d": 1, "the rest": 1}, "shares_of_the_highest_filled_state_percent": {"V 3d": 56, "Cl 3p": 35, "Tl 6s": 4, "Co 3d": 3, "the rest": 1}, "shares_of_the_lowest_empty_state_percent": {"V 3d": 86, "Cl 3p": 10, "Tl 6p": 2, "the rest": 2}}, "structure": {"cell": {"a": 6.291, "b": 10.858, "c": 6.94, "beta": 90.89}, "sites": [["Tl", "2a", 0, 0, 0], ["Co", "2b", 0, 0.669, 0.5], ["V", "2b", 0, 0.3331, 0.5], ["Cl", "4c", 0.1199, 0.4988, 0.703], ["Cl", "4c", 0.1823, 0.1903, 0.7008], ["Cl", "4c", 0.1894, 0.8184, 0.6975]], "relaxed_in": "r²SCAN+U+rVV10 (U = 2.3 eV on Co and 1 eV on V)", "starting_structure": "a calculated one from the Alexandria database"}, "ground_state": {"method": "r²SCAN+U+rVV10", "program": "our DFT code", "energy_above_hull_meV_per_atom": 35, "magnetic_order": "antiferromagnetic", "kind_of_order_is_decided_in_this_method": false}, "notes_on_the_results": {"notes": ["Part of Tl 6p lies far down, among the s bands, which pull its lower mark down to −14.9 eV, and can pull its centre too, which comes out at −5.71 eV, so neither is given as a value.", "The remaining notes are on the crystal's structure and ground state.", "The crystal's relaxation began in space group P312 with 9 atoms in the primitive cell, and didn't keep that symmetry.", "The magnetic order is undecided, since the lowest states are too close to rank with confidence.", "The gap depends on the order: in r²SCAN+U+rVV10 and on the same k-points, another state, with a net moment of 1.0 μB per formula unit, has a gap that is 0.18 eV narrower.", "The electrons with a U may settle in several states, and this is the lowest that a search found in this cell."]}, "run_times": {"this_property": ["Our DFT code, r²SCAN+U+rVV10 single point with density of states (18 atoms, 45 k-points, 490-point k-mesh for the density of states, spin-polarised): 2.3 min on 16 vCPUs (Intel Xeon)."]}}